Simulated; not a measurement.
{"series": "C on Ga in GaP", "what_changes": "the dopant's concentration, and with it the shape of its ordered array", "about": "These values are gathered from the members' own records, and the series may have further members that aren't given here. A pair of members is compared in the methods that have both. The methods disagree on it if two put it in opposite orders, each by more than any stated margin, and it's otherwise too close to tell if one is within that margin. Signs are counted likewise. A percentage is null where the mean size is within the margin. Agreement between methods doesn't show that they're right.", "quantities": [{"quantity": "free electrons for each dopant, with holes negative", "methods_and_checks": ["Plane-wave PAW calculations in VASP 6.6.1 (our patched build) of ordered supercells with the undoped lattice, on r²SCAN's structures (with rVV10 in a layered host), with no spin–orbit coupling. Our own script unfolds their bands onto the host's."], "members": [{"member": "1.56% of the Ga sites (3.9×10²⁰ cm⁻³)", "r²SCAN": 0.0, "TASK": 0.0, "LAK": 0.0}, {"member": "3.12% of the Ga sites (7.7×10²⁰ cm⁻³)", "note": "In TASK and LAK a band edge isn't well defined.", "r²SCAN": 0.0, "TASK": 0.0, "LAK": 0.0}, {"member": "6.25% of the Ga sites (1.5×10²¹ cm⁻³)", "note": "In TASK and LAK it has a moment. In HSE06, r²SCAN and LAK a band edge isn't well defined.", "HSE06": 0.0, "r²SCAN": 0.0, "TASK": 0.0, "LAK": 0.0}], "agreement": {"margin": 0.15, "all methods": {"on_each_member's_sign": {"agree": 0, "disagree": 0, "too_close_to_tell": 3}, "on_each_pair's_order": {"agree": 0, "disagree": 0, "too_close_to_tell": 3}}, "TASK against r²SCAN": {"on_each_member's_sign": {"agree": 0, "disagree": 0, "too_close_to_tell": 3}, "on_each_pair's_order": {"agree": 0, "disagree": 0, "too_close_to_tell": 3}, "mean_difference": 0.0, "mean_absolute_difference_as_percent_of_the_mean_size": null, "mean_absolute_difference_in_changes_between_members_as_percent_of_their_mean_size": null}, "LAK against r²SCAN": {"on_each_member's_sign": {"agree": 0, "disagree": 0, "too_close_to_tell": 3}, "on_each_pair's_order": {"agree": 0, "disagree": 0, "too_close_to_tell": 3}, "mean_difference": 0.0, "mean_absolute_difference_as_percent_of_the_mean_size": null, "mean_absolute_difference_in_changes_between_members_as_percent_of_their_mean_size": null}}}, {"quantity": "the change in the gap between the host's band edges, at the undoped lattice, in eV", "methods_and_checks": ["Plane-wave PAW calculations in VASP 6.6.1 (our patched build) of ordered supercells with the undoped lattice, on r²SCAN's structures (with rVV10 in a layered host), with no spin–orbit coupling. Our own script unfolds their bands onto the host's. None of these functionals has the carriers' dynamical screening, which narrows a real doped crystal's gap, and only the hybrid has part of their exchange. The gap's narrowing by carriers missed our check: for Si in β-Ga₂O₃ and Zn in GaAs, HSE06 gave only about 12% of that inferred from measurements, and the meta-GGAs about 5%. For 11 isovalent dopants in tetrahedral hosts and In₂O₃, HSE06's change of gap, with the lattice free, always had the measured sign, and a median error of 0.02 eV, or 18% (15 to 34% in the meta-GGAs). It missed our check on the differences between one host's dopants. The array's shape matters. For 147 dopants in two shapes of cell, scaled to one concentration, r²SCAN's change of gap differed by a median of 0.012 eV (28% of it), and for one in ten by over 0.04 eV, or more than its own size. The edges are the host's own, at Γ and at 0.86 of the way from Γ to X, and each is the mean of any states that the dopant splits, at one k-point of the cell. Its own states, a split-off one or another valley may lie further into the gap."], "members": [{"member": "1.56% of the Ga sites (3.9×10²⁰ cm⁻³)", "r²SCAN": -0.035, "TASK": -0.064, "LAK": -0.045}, {"member": "3.12% of the Ga sites (7.7×10²⁰ cm⁻³)", "note": "In TASK and LAK a band edge isn't well defined.", "r²SCAN": -0.059}, {"member": "6.25% of the Ga sites (1.5×10²¹ cm⁻³)", "note": "In TASK and LAK it has a moment. In HSE06, r²SCAN and LAK a band edge isn't well defined.", "TASK": -0.045}]}, {"quantity": "the change in the gap once the lattice is free, in eV", "methods_and_checks": ["Plane-wave PAW calculations in VASP 6.6.1 (our patched build) of ordered supercells with the undoped lattice, on r²SCAN's structures (with rVV10 in a layered host), with no spin–orbit coupling. Our own script unfolds their bands onto the host's. None of these functionals has the carriers' dynamical screening, which narrows a real doped crystal's gap, and only the hybrid has part of their exchange. The gap's narrowing by carriers missed our check: for Si in β-Ga₂O₃ and Zn in GaAs, HSE06 gave only about 12% of that inferred from measurements, and the meta-GGAs about 5%. For 11 isovalent dopants in tetrahedral hosts and In₂O₃, HSE06's change of gap, with the lattice free, always had the measured sign, and a median error of 0.02 eV, or 18% (15 to 34% in the meta-GGAs). It missed our check on the differences between one host's dopants. The array's shape matters. For 147 dopants in two shapes of cell, scaled to one concentration, r²SCAN's change of gap differed by a median of 0.012 eV (28% of it), and for one in ten by over 0.04 eV, or more than its own size. The edges are the host's own, at Γ and at 0.86 of the way from Γ to X, and each is the mean of any states that the dopant splits, at one k-point of the cell. Its own states, a split-off one or another valley may lie further into the gap. To that is added the undoped host's change of gap, in r²SCAN, under the strain that would free the doped cell."], "members": [{"member": "1.56% of the Ga sites (3.9×10²⁰ cm⁻³)", "r²SCAN": -0.049, "TASK": -0.078, "LAK": -0.059}, {"member": "3.12% of the Ga sites (7.7×10²⁰ cm⁻³)", "note": "In TASK and LAK a band edge isn't well defined.", "r²SCAN": -0.087}, {"member": "6.25% of the Ga sites (1.5×10²¹ cm⁻³)", "note": "In TASK and LAK it has a moment. In HSE06, r²SCAN and LAK a band edge isn't well defined.", "TASK": -0.099}]}, {"quantity": "the lattice's mean linear strain over the dopants' density, in Å³", "methods_and_checks": ["r²SCAN in VASP 6.6.1 (our patched build): the stress of an ordered supercell, relaxed at the undoped lattice, over the host's stiffness. Against measured lattices, for 17 dopants in Si, Ge, diamond, GaAs, GaSb and two oxides, the median error in the strain over the dopants' density was 0.25 Å³, or 9%, with every sign right, which passed our check. In those oxides, Nb's in SrTiO₃ was 1% too large, and Sn's in In₂O₃ 37% too small. It has no layered host."], "members": [{"member": "1.56% of the Ga sites (3.9×10²⁰ cm⁻³)", "r²SCAN": -7.04}, {"member": "3.12% of the Ga sites (7.7×10²⁰ cm⁻³)", "note": "In TASK and LAK a band edge isn't well defined.", "r²SCAN": -7.03}, {"member": "6.25% of the Ga sites (1.5×10²¹ cm⁻³)", "note": "In TASK and LAK it has a moment. In HSE06, r²SCAN and LAK a band edge isn't well defined.", "r²SCAN": -6.98}]}]}